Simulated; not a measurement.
{"formula": "BaAg2Sn2", "space_group": "I4/mmm", "property": "vacancy", "of": {"defect": "Ag vacancy", "charge": 0}, "method": {"name": "r²SCAN supercell, relaxed in a fixed cell", "program": "dft", "known_error": "In 25 pure metals the vacancy's energy was 0.3 eV from the measured one on average and up to 1.1 eV off; no alloy or metallic compound was checked, and of magnetic compounds only two oxides, whose O vacancies were 0.3 and 0.9 eV too high."}, "notes": ["It is in a supercell of 50 atoms that repeats every 10.8 Å.", "In the compound the chemical potential of Ag is at most its element's, and wherever it is lower, the vacancy costs less by as much.", "The values leave out spin–orbit coupling."], "caution": "The crystal's structure or ground state is in some doubt; see the notes after the results.", "values": {"formation_energy_with_its_atom_put_in_its_element_eV": 0.79, "the_same_with_no_atom_moved_eV": 0.86, "element_as": "fcc Ag (space group Fm-3m)", "change_of_net_moment_muB": 0.0}, "structure": {"cell": {"a": 4.85, "c": 11.504}, "sites": [["Ba", "2a", 0, 0, 0], ["Ag", "4d", 0, 0.5, 0.25], ["Sn", "4e", 0, 0, 0.3746]], "relaxed_in": "r²SCAN", "starting_structure": "a measured one from the Crystallography Open Database"}, "ground_state": {"method": "r²SCAN", "program": "dft", "energy_above_hull_meV_per_atom": 0, "magnetic_order": "none"}, "notes_on_the_results": {"notes": ["Relaxing moves the nearest atoms: 4 Sn by 0.07 Å inwards on average.", "A learned potential (PET-OMat) gave DFT its first guess, and found no other low minimum by pushing the atoms around this vacancy.", "The remaining notes are on the crystal's structure and ground state.", "Learned potentials relaxed some other structures of this formula and put them higher, and DFT didn't calculate them, so one may still be lower."]}, "run_times": {"this_property": ["The learned potential PET-OMat, relaxations of a supercell with a vacancy (49 atoms, 1 defect position): 30 s on 16 vCPUs (AMD EPYC).", "r²SCAN relaxation in a fixed cell, 2 runs (12 k-points, 4 steps): 46 s (50 atoms) and 52 s (49 atoms) on 16 vCPUs (AMD EPYC).", "r²SCAN single point, 6 runs: from 27 s (5 atoms, 1,200 k-points) to 5.5 min (50 atoms, 120 k-points) on 16 vCPUs (AMD EPYC), summing to 14 min.", "r²SCAN single point (5 atoms, 120 k-points): 12 s on 4 vCPUs (AMD EPYC).", "Together these used 4.4 vCPU-hours.", "Its runs, timed or not, include those on the perfect crystal, but not any shared ones behind its element's energy."]}}